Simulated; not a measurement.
{"formula": "Bi4O5Br2", "space_group": "P2_1", "property": "electric field gradients and quadrupole couplings", "method": {"name": "r²SCAN", "program": "dft", "known_error": "In our tests on 74 crystals, 83 quadrupole couplings of various elements lay typically 10% from the measured ones, and within 25% four times in five, though small ones can be far off."}, "notes": ["The gradients are for atoms at rest. Vzz is the tensor's principal value of largest size. A coupling is the size of eQVzz/h, for the isotope's tabulated quadrupole moment Q (Stone, IAEA, INDC(NDS)-0833, 2021, and for Bi arXiv:2503.19488). A site's number counts its element's sites in the structure's order. The gradients are calculated with harder PAW data than usual, which can change the gradients at elements other than Bi by about a tenth.", "Spin–orbit coupling is left out, which can move the gradients at and beside Bi. In our tests it moved some heavy elements' by next to nothing, and Bi's in Bi₂Se₃ by over half.", "The remaining notes are on the crystal's structure and ground state.", "With spin–orbit coupling a gap in r²SCAN is usually too narrow, so it needn't be nearer the real one than the gap without."], "caution": "Some of these results are doubtful; see the notes after them.", "structure": {"cell": {"a": 10.986, "b": 5.661, "c": 14.647, "beta": 98.23}, "sites": [["Bi", "2a", 0.0659, 0, 0.2185], ["Bi", "2a", 0.0961, 0.0262, 0.9558], ["Bi", "2a", 0.144, 0.9175, 0.6964], ["Bi", "2a", 0.2241, 0.4384, 0.3707], ["Bi", "2a", 0.2341, 0.4694, 0.1156], ["Bi", "2a", 0.288, 0.42, 0.849], ["Bi", "2a", 0.4074, 0.9293, 0.2937], ["Bi", "2a", 0.4226, 0.9269, 0.5428], ["O", "2a", 0.0423, 0.3701, 0.2907], ["O", "2a", 0.0772, 0.7065, 0.0898], ["O", "2a", 0.0805, 0.205, 0.0955], ["O", "2a", 0.1517, 0.1658, 0.804], ["O", "2a", 0.1526, 0.668, 0.8041], ["O", "2a", 0.1946, 0.3809, 0.964], ["O", "2a", 0.2481, 0.6905, 0.2635], ["O", "2a", 0.252, 0.1778, 0.2601], ["O", "2a", 0.4238, 0.686, 0.4204], ["O", "2a", 0.4219, 0.1674, 0.4198], ["Br", "2a", 0.1143, 0.9008, 0.4449], ["Br", "2a", 0.2835, 0.4218, 0.6188], ["Br", "2a", 0.3732, 0.9064, 0.0552], ["Br", "2a", 0.4484, 0.9228, 0.7741]], "relaxed_in": "r²SCAN", "starting_structure": "a measured one from the Crystallography Open Database"}, "values": {"sites": {"Bi1": {"Vzz_1e21_V_per_m2": -42.1, "asymmetry": 0.36, "Vzz_axis": "at 23° to its shortest bond (to O)", "isotope": "209Bi", "quadrupole_coupling_size_MHz": 430, "highest_NQR_line_MHz": 70.9}, "Bi2": {"Vzz_1e21_V_per_m2": -38.0, "asymmetry": 0.53, "Vzz_axis": "at 26° to its shortest bond (to O)", "isotope": "209Bi", "quadrupole_coupling_size_MHz": 387, "highest_NQR_line_MHz": 63.1}, "Bi3": {"Vzz_1e21_V_per_m2": -59.8, "asymmetry": 0.24, "Vzz_axis": "at 49° to its shortest bond (to O)", "isotope": "209Bi", "quadrupole_coupling_size_MHz": 610, "highest_NQR_line_MHz": 101}, "Bi4": {"Vzz_1e21_V_per_m2": -43.4, "asymmetry": 0.35, "Vzz_axis": "at 36° to its shortest bond (to O)", "isotope": "209Bi", "quadrupole_coupling_size_MHz": 443, "highest_NQR_line_MHz": 73.1}, "Bi5": {"Vzz_1e21_V_per_m2": -40.1, "asymmetry": 0.37, "Vzz_axis": "at 34° to its shortest bond (to O)", "isotope": "209Bi", "quadrupole_coupling_size_MHz": 409, "highest_NQR_line_MHz": 67.4}, "Bi6": {"Vzz_1e21_V_per_m2": -63.6, "asymmetry": 0.3, "Vzz_axis": "along a", "isotope": "209Bi", "quadrupole_coupling_size_MHz": 649, "highest_NQR_line_MHz": 107}, "Bi7": {"Vzz_1e21_V_per_m2": -30.7, "asymmetry": 0.24, "Vzz_axis": "at 48° to its shortest bond (to O)", "isotope": "209Bi", "quadrupole_coupling_size_MHz": 313, "highest_NQR_line_MHz": 51.9}, "Bi8": {"Vzz_1e21_V_per_m2": -26.4, "asymmetry": 0.24, "Vzz_axis": "at 62° to its shortest bond (to O)", "isotope": "209Bi", "quadrupole_coupling_size_MHz": 269, "highest_NQR_line_MHz": 44.6}, "O1": {"Vzz_1e21_V_per_m2": -6.58, "asymmetry": 0.81, "isotope": "17O", "quadrupole_coupling_size_MHz": 4.07, "highest_NQR_line_MHz": 1.11}, "O2": {"Vzz_1e21_V_per_m2": 5.66, "asymmetry": 0.86, "isotope": "17O", "quadrupole_coupling_size_MHz": 3.5, "highest_NQR_line_MHz": 0.948}, "O3": {"Vzz_1e21_V_per_m2": -4.69, "asymmetry": 0.5, "isotope": "17O", "quadrupole_coupling_size_MHz": 2.91, "highest_NQR_line_MHz": 0.835}, "O4": {"Vzz_1e21_V_per_m2": -6.56, "asymmetry": 0.85, "isotope": "17O", "quadrupole_coupling_size_MHz": 4.06, "highest_NQR_line_MHz": 1.1}, "O5": {"Vzz_1e21_V_per_m2": -6.51, "asymmetry": 0.93, "isotope": "17O", "quadrupole_coupling_size_MHz": 4.03, "highest_NQR_line_MHz": 1.08}, "O6": {"Vzz_1e21_V_per_m2": -6.65, "asymmetry": 0.6, "isotope": "17O", "quadrupole_coupling_size_MHz": 4.12, "highest_NQR_line_MHz": 1.16}, "O7": {"Vzz_1e21_V_per_m2": -5.03, "asymmetry": 0.97, "isotope": "17O", "quadrupole_coupling_size_MHz": 3.11, "highest_NQR_line_MHz": 0.827}, "O8": {"Vzz_1e21_V_per_m2": -4.03, "asymmetry": 0.26, "isotope": "17O", "quadrupole_coupling_size_MHz": 2.49, "highest_NQR_line_MHz": 0.738}, "O9": {"Vzz_1e21_V_per_m2": -4.45, "asymmetry": 0.52, "isotope": "17O", "quadrupole_coupling_size_MHz": 2.76, "highest_NQR_line_MHz": 0.788}, "O10": {"Vzz_1e21_V_per_m2": -4.63, "asymmetry": 0.45, "isotope": "17O", "quadrupole_coupling_size_MHz": 2.87, "highest_NQR_line_MHz": 0.83}, "Br1": {"Vzz_1e21_V_per_m2": -3.85, "asymmetry": 0.98, "isotope": "79Br", "quadrupole_coupling_size_MHz": 28.7, "highest_NQR_line_MHz": 16.5}, "Br2": {"Vzz_1e21_V_per_m2": -4.14, "asymmetry": 0.33, "isotope": "79Br", "quadrupole_coupling_size_MHz": 30.9, "highest_NQR_line_MHz": 15.7}, "Br3": {"Vzz_1e21_V_per_m2": -4.95, "asymmetry": 0.77, "isotope": "79Br", "quadrupole_coupling_size_MHz": 36.9, "highest_NQR_line_MHz": 20.2}, "Br4": {"Vzz_1e21_V_per_m2": -2.23, "asymmetry": 0.84, "isotope": "79Br", "quadrupole_coupling_size_MHz": 16.7, "highest_NQR_line_MHz": 9.26}}}, "ground_state": {"method": "r²SCAN", "program": "dft", "energy_above_hull_meV_per_atom": 0, "magnetic_order": "none"}, "notes_on_the_results": {"notes": ["By Löwdin's projections, Bi3's p orbital along the axis of Vzz holds 0.72 electrons, and the two across it 0.53 each on average; Bi4's p orbital along the axis of Vzz holds 0.64 electrons, and the two across it 0.53 each on average; Bi6's p orbital along the axis of Vzz holds 0.73 electrons, and the two across it 0.52 each on average. These counts move charge from anions to cations, so they compare only between sites with like neighbours, and to about 0.03 electron. In our tests such counts followed large changes of a gradient, but not always those of about 10%.", "Where the asymmetry is near 1, Vzz's sign and axis say little.", "The remaining notes are on the crystal's structure and ground state.", "The ground state's band edges weren't searched for again with spin–orbit coupling, so its gap with that may be too wide.", "Without spin–orbit coupling, a wide gap in r²SCAN of an oxide of Bi is typically within about 10% of the measured edge of absorption."]}, "run_times": {"this_property": ["r²SCAN single point with electric field gradients (44 atoms, 48 k-points, 800 eV cutoff): 2.9 min on 16 vCPUs (AMD EPYC).", "r²SCAN single point (44 atoms, 48 k-points): 76 s on 16 vCPUs (AMD EPYC).", "Together these used 67 vCPU-minutes."]}}